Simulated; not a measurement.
{"material": "amorphous Zn₆₃In₂₄Ga₁₃ oxide", "nominal_atomic_percent": {"Ga": 5.95, "In": 10.98, "O": 54.23, "Zn": 28.83}, "how_its_cells_were_made": "The learned potential PET-MAD-S 1.6 cooled 6 melts of about 98 atoms (starting temperature 2700 to 3500 K) at 59 to 76 K/ps, with its pressure corrected to DFT's, to 45% of their starting temperature, and then to 300 K in a few ps. VASP, in r²SCAN+rVV10 without spin, then relaxed each glass's atoms and volume at 0 K. Springs kept the hot anions from pairing. So fast a quench leaves more disorder than a real glass has, and the composition may really crystallise or unmix.", "cell": "Number 3 of 6. One cell's values scatter about the glass's.", "atoms_in_the_cell": {"Ga": 6, "In": 10, "O": 52, "Zn": 28}, "structure": {"method": "A learned potential's quench, last relaxed in r²SCAN+rVV10 by our DFT code.", "cubic_cell_side_angstrom": 10.692, "positions_angstrom": {"Ga": [[5.09, 3.39, 10.23], [3.71, 4.33, 6.79], [5.82, 7.81, 4.18], [0.49, 8.65, 2.62], [4.46, 1.61, 2.11], [2.33, 1.11, 10.54]], "In": [[2.65, 3.89, 2.11], [10.12, 7.48, 9.88], [1.91, 6.41, 7.55], [0.79, 4.46, 5.24], [6.99, 3.82, 6.86], [7.16, 7.39, 6.88], [10.55, 5.48, 1.93], [6.82, 0.04, 6.3], [2.41, 8.2, 0.33], [7.95, 1.74, 9.16]], "O": [[6.82, 6.49, 4.97], [3.4, 2.29, 9.55], [2.06, 9.4, 2.02], [6.11, 1.82, 5.57], [6.73, 4.21, 2.96], [8.99, 8.28, 6.56], [5.27, 4.41, 5.88], [1.35, 4.37, 8.04], [0.79, 8.15, 4.35], [9.72, 5.53, 9.6], [10.37, 9.45, 9.27], [0.73, 10.6, 6.95], [9.52, 3.76, 2.22], [1.38, 5.18, 3.37], [8.31, 3.75, 5.17], [8.89, 2.92, 7.65], [2.73, 1.74, 1.53], [0.49, 7.38, 1.21], [7.18, 5.58, 7.96], [5.81, 10.12, 10.58], [4.08, 2.8, 3.5], [6.01, 2.73, 8.64], [9.26, 6.69, 3.27], [3.97, 8.09, 4.26], [3.81, 5.41, 8.3], [0.5, 1.34, 10.55], [1.11, 4.24, 0.66], [2.99, 0.04, 5.09], [8.44, 3.24, 10.49], [0.5, 2.48, 5.25], [7.71, 1.37, 2.67], [10.55, 5.88, 6.4], [5.72, 2.29, 0.91], [9.69, 9.66, 2.21], [6.54, 8.17, 2.56], [8.77, 0.4, 5.38], [2.79, 10.07, 9.85], [8.29, 0.32, 10.66], [8.26, 7.85, 0.06], [3.72, 4.4, 0.34], [4.02, 5.56, 2.83], [7.86, 10.59, 8.08], [1.5, 7.41, 9.33], [6.1, 5.09, 10.48], [3.27, 2.52, 6.63], [4.85, 10.6, 7.44], [2.51, 8.39, 6.98], [4.33, 7.6, 0.42], [4.94, 10.61, 2.58], [5.99, 8.08, 8.54], [6.05, 8.94, 5.66], [2.63, 5.44, 5.73]], "Zn": [[7.69, 3.26, 1.58], [6.8, 0.58, 1.16], [9.39, 2.19, 5.84], [5.32, 8.99, 1.35], [9.86, 7.28, 5.17], [1.52, 9.46, 8.44], [4.21, 1.67, 5.09], [5.14, 4.52, 3.99], [8.03, 5.29, 3.93], [4.72, 9.57, 9.09], [4.1, 9.23, 6.17], [7.9, 5.12, 9.85], [4.39, 1.63, 8.04], [2.27, 4.18, 9.7], [2.82, 6.53, 4.05], [1.69, 1.43, 6.3], [10.31, 2.93, 0.56], [1.46, 9.41, 5.6], [10.11, 4.48, 8.03], [10.08, 10.51, 0.23], [9.59, 9.97, 7.34], [3.36, 9.81, 3.38], [5.41, 6.28, 9.0], [7.14, 2.55, 4.08], [7.43, 9.3, 9.72], [8.34, 7.94, 1.98], [8.91, 0.15, 3.5], [4.87, 5.87, 1.13]]}}, "density": {"method": "The volume that VASP's r²SCAN+rVV10 gave after the learned potential's quench.", "known_error": "It was 4% from the measured density (root mean square) in 45 oxide glasses and dense films.", "g_per_cm3": 5.75}, "thermal_conductivity": {"method": "Calculated by the harmonic theory of Allen and Feldman, in r²SCAN+rVV10 without spin, by our plane-wave PAW DFT code. That relaxed the cell's atoms again at its volume, to 0.003 eV/Å, and found its force constants by perturbation theory, at 500 eV and Γ. They were interpolated to 4×4×4 wavevectors, with the long-ranged forces of the Born charges. A mode's diffusivity sums its couplings to the others by the heat flux, and we gave that sum's delta function a Gaussian's standard deviation of 0.98 meV, which is four spacings of the lower half of the modes. The modes have Bose–Einstein statistics, and the structure is frozen at every temperature. Anharmonicity, the long free paths of sound waves, any electrons' heat and a film's interfaces are left out.", "known_error": "It usually reads low, and it failed its check on films. For about 55 bulk oxide glasses at room temperature, it gave a median 0.8 of the measured value, and 0.65 to 1.1 for eight in ten. About a quarter of those were measured as diffusivities, which we multiplied by our own heat capacities. For 19 oxide and nitride films the median was 0.8 too, but that range was 0.5 to 1.6, and it predicted the changes between one laboratory's films no better than assuming none. In–Zn and In–Ga–Zn oxides read 0.45 to 0.75, and no oxide of Hf or Zr could be checked. Other temperatures are nearly unchecked, and the cold values can be much lower still, as Si₃N₄'s was at 100 K.", "at_300_k_w_per_m_k": 0.721, "along_x_y_and_z_at_300_k_w_per_m_k": [0.726, 0.713, 0.725], "by_temperature_w_per_m_k": {"100 K": 0.437, "150 K": 0.554, "200 K": 0.632, "250 K": 0.685, "300 K": 0.721, "400 K": 0.765, "500 K": 0.788, "600 K": 0.802}}, "dielectric_response": {"method": "Perturbation theory in r²SCAN+rVV10 by our DFT code, on a shifted 2×2×2 mesh, with the ions' part from the harmonic modes at Γ. One soft mode can dominate that part in a cell.", "known_error": "These weren't themselves checked against measurements. In 356 oxide cells both constants were a median 2% above those of a method in VASP, whose static constant erred by about 25% against measured oxides. That one was 1.6 to 1.8 times too high for five of nine films with much La or Zr, and only 0.4 to 0.6 of the four highest measured constants, those of Nb₂O₅, SrTa₂O₆, LaLuO₃ and a bismuth borate.", "electronic_dielectric_constant": 4.22, "static_dielectric_constant": 12.3, "mean_born_charges_e": {"Ga": 2.82, "In": 3.07, "O": -2.05, "Zn": 2.11}}, "run_times": ["r²SCAN+rVV10 relaxation, perturbation theory with a field and Allen–Feldman sums in our DFT code (96 atoms): 611 s on 16 vCPUs (AMD EPYC)."]}